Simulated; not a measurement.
{"formula": "Sr8In2P", "space_group": "C2/m", "property": "magnetic moments under pressure", "method": {"name": "r²SCAN, from cells of slightly less and more volume with the shape and atoms relaxed, at 0 K", "program": "dft", "known_error": "In our tests of r²SCAN on three strongly magnetic metals, the net moment's fall with pressure was within 12% of the measured one in two of them, but three times too small in YFe₂, and in 29 crystals whose d ln m/d ln V was 1 or more, another meta-GGA found no magnetic order in half, and typically differed by a factor of two in the rest."}, "caution": "The crystal's structure or ground state is in some doubt; see the notes after the results.", "values": {"log_moment_slope_with_log_volume": -0.34, "hydrostatic_bulk_modulus_GPa": 16.4}, "structure": {"cell": {"a": 24.734, "b": 4.523, "c": 8.822, "beta": 92.23}, "sites": [["Sr", "4i", 0.1064, 0, 0.5317], ["Sr", "4i", 0.1233, 0, 0.0131], ["Sr", "4i", 0.2652, 0, 0.2964], ["Sr", "4i", 0.4905, 0, 0.7737], ["In", "4i", 0.3397, 0, 0.6994], ["P", "2a", 0, 0, 0]], "relaxed_in": "r²SCAN", "starting_structure": "a calculated one from the Alexandria database"}, "ground_state": {"method": "r²SCAN", "program": "dft", "energy_above_hull_meV_per_atom": 62, "magnetic_order": "ferromagnetic", "kind_of_order_is_decided_in_this_method": false}, "notes_on_the_results": {"notes": ["With 2% less and more volume (steps of 0.02 in ln V), and the shape and atoms relaxed, in the same magnetic order, the pressure changes by +0.34 and −0.31 GPa, which is a bulk modulus of 16.4 GPa. Each 1% of volume changes a by 0.32%, b by 0.22% and c by 0.47%, and the angles too.", "The integral of the spin density's size, which is 0.28 μB per atom, changes by +0.61% when squeezed and by −0.76% when stretched, so d ln m/d ln V is −0.34. The net moment changes by −0.002 and −0.008 μB per formula unit.", "The remaining notes are on the crystal's structure and ground state.", "The magnetic order is undecided, since a rougher run with opposed spins, which are slight within the atomic spheres, ended near or below parallel spins and wasn't followed up. DFT often gives a metal weak moments that the real one lacks, so this one's may not be real."]}, "run_times": {"this_property": ["r²SCAN relaxation in a fixed cell, 9 runs (11 atoms, 225 k-points, spin-polarised): from 77 s to 2.6 min (both of those: 4 steps) on 16 vCPUs, summing to 17 min."]}}